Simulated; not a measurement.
{"formula": "Li5ScO4", "space_group": "P2/m", "property": "refractive index and optical absorption", "method": {"name": "r²SCAN by independent particles, moved to HSE06's gap, without excitons, local fields, phonons or spin–orbit coupling", "program": "dft", "known_error": "In our tests on 54 crystals with direct gaps over 1.2 eV, it missed the refractive index measured below the gap by 3% on average, while Abbe numbers were about a quarter too high, and absorption near the edge was often only half the measured."}, "notes": ["The remaining notes are on the crystal's structure and ground state.", "The gap in r²SCAN is typically 20 to 30% too narrow, by our tests."], "structure": {"cell": {"a": 5.155, "b": 3.162, "c": 5.363, "beta": 91.56}, "sites": [["Li", "1a", 0, 0, 0], ["Li", "2m", 0.3838, 0, 0.679], ["Li", "2n", 0.3507, 0.5, 0.1482], ["Sc", "1f", 0, 0.5, 0.5], ["O", "2m", 0.2283, 0, 0.3396], ["O", "2n", 0.2538, 0.5, 0.8138]], "relaxed_in": "r²SCAN", "starting_structure": "a calculated one from the Open Quantum Materials Database"}, "values": {"refractive_index_at_long_wavelengths": 1.76, "electronic_permittivity": 3.09, "refractive_index_at_589_nm": 1.78, "refractive_index_at_589_nm_by_polarisation": {"at 38° from c": 1.76, "along b": 1.78, "at 39° from a": 1.81}, "birefringence_at_long_wavelengths": 0.046, "birefringence_at_589_nm": 0.05, "abbe_number": 46, "onset_of_direct_absorption_at_1_per_μm_eV": 5.83, "onset_above_band_gap_eV": 0.12, "onset_of_direct_absorption_at_10_per_μm_eV": 6.88, "direct_absorption_at_589_nm_per_μm": 0, "efficiency_of_an_ideal_solar_cell_0.5_μm_thick_by_direct_absorption_percent": 0.0}, "ground_state": {"method": "r²SCAN", "program": "dft", "energy_above_hull_meV_per_atom": 27, "magnetic_order": "none"}, "notes_on_the_results": {"notes": ["Every transition is moved up by 1.24 eV, which makes the least direct gap 5.71 eV, as in HSE06. That is also its band gap.", "The transition across r²SCAN's least direct gap, at Γ, is weak: its Kane energy 2|p|²/m is 0.11 eV, as a mean over polarisations. The first transition at that point whose mean Kane energy is 1 eV or more lies 1.41 eV higher.", "Some polarisation reaches 1 per μm at 5.78 eV, and at 6.33 eV all of them do, a spread of 0.55 eV. The first polarisation lies along b and the last at 22° from c, 90° apart.", "Up to 13 eV, the mean ε₂, smoothed by 0.1 eV, has peaks of 4.9 at 7.6 eV and 5.3 at 10.4 eV.", "The onsets share the error of HSE06's gap. In our tests on crystals other than halides to which it gave 4 to 6 eV, HSE06 missed 14 measured band gaps by 0.4 eV on average, nearly always too narrow, and 28 edges of absorption by as much, either way."]}, "run_times": {"this_property": ["HSE06 single point with band energies (10 atoms, 54 k-points, bands at 5 k-points): 7 s on 16 vCPUs (AMD EPYC).", "r²SCAN single point with independent-particle optics (10 atoms, 180 k-points, 45-point k-mesh for the optics, 54 bands, k·p interpolation between the k-points): 21 s on 4 vCPUs (Intel Xeon).", "r²SCAN single point with independent-particle optics (10 atoms, 180 k-points, 1 k-point for the optics, 21 empty bands): 10 s on 4 vCPUs (AMD EPYC).", "Together these used 3.9 vCPU-minutes."]}}